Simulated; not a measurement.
{"formula": "LiSnSbS4", "space_group": "Imma", "property": "refractive index and optical absorption", "method": {"name": "r²SCAN by independent particles, moved to HSE06's gap, without excitons, local fields, phonons or spin–orbit coupling", "program": "dft", "known_error": "In our tests on 54 crystals with direct gaps over 1.2 eV, it missed the refractive index measured below the gap by 3% on average, while Abbe numbers were about a quarter too high, and absorption near the edge was often only half the measured."}, "notes": ["If p, d or f levels of Sb form a band edge, spin–orbit coupling mixes them, which can brighten a weak or forbidden transition, though not one that parity forbids, and can shrink the spread between polarisations.", "Coordinates of k are in the reciprocal axes of the conventional cell."], "caution": "The crystal's structure or ground state is in some doubt; see the notes after the results.", "values": {"refractive_index_at_long_wavelengths": 2.84, "electronic_permittivity": 8.07, "refractive_index_at_589_nm": 2.68, "refractive_index_at_589_nm_by_polarisation": {"along a": 2.51, "along b": 2.74, "along c": 2.79}, "birefringence_at_long_wavelengths": 0.02, "birefringence_at_589_nm": 0.28, "abbe_number": null, "onset_of_direct_absorption_at_1_per_μm_eV": 1.64, "onset_above_band_gap_eV": 1.06, "onset_of_direct_absorption_at_10_per_μm_eV": 1.9, "direct_absorption_at_589_nm_per_μm": 13, "efficiency_of_an_ideal_solar_cell_0.5_μm_thick_by_direct_absorption_percent": 5.7}, "structure": {"cell": {"a": 7.618, "b": 7.829, "c": 10.95}, "sites": [["Li", "4e", 0, 0.25, 0.618], ["Sn", "4c", 0.25, 0.25, 0.25], ["Sb", "4a", 0, 0, 0], ["S", "8h", 0, 0.0224, 0.2517], ["S", "8i", 0.2497, 0.25, 0.0178]], "relaxed_in": "r²SCAN", "starting_structure": "a calculated one from the Alexandria database"}, "ground_state": {"method": "r²SCAN", "program": "dft", "energy_above_hull_meV_per_atom": 40, "magnetic_order": "none"}, "notes_on_the_results": {"notes": ["Every transition is moved up by 0.48 eV, which makes the least direct gap 1.50 eV, as in HSE06. The band gap in HSE06 is 0.59 eV, and without phonons nothing is absorbed between the two.", "The transition across r²SCAN's least direct gap, at the zone-boundary point k = (0, 0, 1), is weak: its Kane energy 2|p|²/m is 0.04 eV, as a mean over polarisations (0.00 along a, 0.12 along b and 0.00 along c). The first transition at that point whose mean Kane energy is 1 eV or more lies 2.21 eV higher.", "Some polarisation reaches 1 per μm at 1.62 eV, and at 1.75 eV all of them do, a spread of 0.13 eV. By axis, it is first reached at 1.75 eV along a, 1.64 eV along b and 1.62 eV along c.", "Up to 9 eV, the mean ε₂, smoothed by 0.1 eV, has peaks of 3.0 at 2.0 eV and 13 at 4.4 eV.", "Light of 589 nm lies above the direct gap, so the index there is the real part of a complex one, which we haven't tested and which can change fast with the wavelength. The mean index doesn't rise from 656 nm to 486, where it is 3.22 and 3.17, so it has no Abbe number.", "Sunlight (AM1.5G) offers 62.8 mA/cm² above the band gap of 0.59 eV, of which a film 500 nm thick on a mirror, with no reflection at its front, absorbs 21.1 by direct transitions. With only the radiative loss of a perfect absorber with that gap, a film's efficiency would be 5.7%. With so indirect a gap a real film also absorbs with a phonon's help, as silicon does, and could be far more efficient.", "The onsets share the error of HSE06's gap. In our tests on 27 semiconductors to which it gave under 1 eV, HSE06 missed the measured gap by 0.2 eV on average.", "The remaining notes are on the crystal's structure and ground state.", "In r²SCAN, a gap as narrow as this crystal's is often half the real one, or less."]}, "run_times": {"this_property": ["HSE06 single point with band energies, 2 runs (14 atoms, 48 k-points): 25 s (bands at 4 k-points) and 25 s (bands at 1 k-point) on 16 vCPUs (Intel Xeon).", "r²SCAN single point with independent-particle optics (14 atoms, 5×5×5 k-mesh, 117 bands, k·p interpolation between the k-points): 72 s on 4 vCPUs (Intel Xeon).", "r²SCAN single point with independent-particle optics (14 atoms, 5×5×5 k-mesh, 1 k-point for the optics, 21 empty bands): 44 s on 4 vCPUs (Intel Xeon).", "Together these used 21 vCPU-minutes."]}}